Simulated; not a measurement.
{"formula": "NiCo2Se6", "space_group": "C2/m", "property": "one free layer's structure and bands, and the energy to peel it off the crystal", "method": {"name": "r²SCAN+rVV10", "program": "dft", "known_error": "In our tests its exfoliation energies lay within the wide scatter of measurements for three crystals and 35% under the one measurement for a fourth, and of gapless layers only graphene has been compared, whose work function it put 0.3 eV too low."}, "notes": ["Energies are for each Å² that the layer has in the crystal.", "The layer's values leave out spin–orbit coupling.", "The shortest contact between the crystal's layers is Se–Se.", "The layer was relaxed with about 14 Å of vacuum between its images, keeping its symmetry, and wasn't tested for distortions or unstable vibrations. Its cell is converged to about 0.3% by its stress, with any steps made between relaxations in fixed cells.", "The space group and the ground state are the bulk crystal's, as are the sizes of the errors in the later notes, though their warnings about the method hold for the layer too."], "caution": "Some of these results are doubtful; see the notes after them.", "values": {"exfoliation_energy_meV_per_Å2": 26.5, "exfoliation_energy_meV_per_atom": 96, "exfoliation_energy_without_relaxing_the_layer_meV_per_Å2": 40.9, "exfoliation_energy_from_a_better_stacking_meV_per_Å2": 33.5, "layer_band_gap_eV": 0.0, "layer_states_at_fermi_level_per_eV_per_atom": 0.44, "layer_work_function_eV": 5.67, "layer_magnetic_order": "none", "layer_thickness_between_outermost_nuclei_Å": 2.73, "layer_strain_when_freed_percent": {"least": -7.2, "greatest": -3.6}, "layer_spacing_in_the_crystal_Å": 5.23, "shortest_contact_between_layers_Å": 2.97}, "structure": {"free_layer": {"layer_group_in_its_standard_setting": "c2/m11", "cell": {"a": 3.343, "b": 8.862, "gamma": 100.87}, "columns": ["element", "x", "y", "height_Å"], "atoms": [["Ni", 0.0, 0.0, 0.0], ["Co", 0.334, 0.6681, -0.013], ["Co", 0.666, 0.332, 0.013], ["Se", 0.2231, 0.4462, -1.364], ["Se", 0.8875, 0.775, -1.353], ["Se", 0.5558, 0.1116, -1.345], ["Se", 0.4442, 0.8884, 1.345], ["Se", 0.1125, 0.225, 1.353], ["Se", 0.7769, 0.5538, 1.364]], "relaxed_in": "r²SCAN+rVV10"}, "bulk_crystal": {"cell": {"a": 10.471, "b": 3.603, "c": 10.296, "beta": 118.76}, "sites": [["Ni", "2a", 0, 0, 0], ["Co", "4i", 0.335, 0, 0.6667], ["Se", "4i", 0.1097, 0, 0.4476], ["Se", "4i", 0.2232, 0, 0.2233], ["Se", "4i", 0.4409, 0, 0.1126]], "relaxed_in": "r²SCAN+rVV10", "starting_structure": "a calculated one from the Alexandria database"}}, "ground_state": {"method": "r²SCAN+rVV10", "program": "dft", "energy_above_hull_meV_per_atom": 58, "magnetic_order": "none"}, "notes_on_the_results": {"notes": ["By an estimate from runs of rigid layers, the crystal would gain 6.9 meV/Å² by sliding its layers to another stacking."]}, "run_times": {"this_property": ["r²SCAN+rVV10 single point, 48 runs (9 atoms): from 19 s (90 k-points, cell with vacuum) to 70 s (1,170 k-points) on 16 vCPUs, summing to 27 min.", "r²SCAN+rVV10 relaxation in a fixed cell, 9 runs (9 atoms, 90 k-points, cell with vacuum): from 10 s (4 steps) to 34 s (5 steps) on 16 vCPUs, summing to 2.7 min.", "r²SCAN+rVV10 single point with band energies (9 atoms, 119 k-points, bands at 157 k-points, cell with vacuum): 19 s on 16 vCPUs (AMD EPYC).", "Together these used 8.0 vCPU-hours."]}}